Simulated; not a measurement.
{"formula": "CmOI", "space_group": "P4/nmm", "property": "relaxed structure and formation energy", "method": {"name": "r²SCAN+rVV10", "program": "dft", "known_error": "On compounds of Pa to Cm in our tests, with or without rVV10, it missed over 50 measured formation enthalpies by 0.07 to 0.08 eV per atom and 147 volumes by 2.2% on average."}, "notes": ["DFT took every step of the relaxation. No distortion of lower symmetry was looked for, except any that an order of spins or orbitals brings, so the crystal may be unstable against one.", "The values with spin–orbit coupling rest on a further run, with no atom moved and the spins started along c. All the others leave it out. With Pa to Cm we haven't tested the coupling's effect on the formation energy against measurement, and it can differ much between functionals and between programs.", "The hull is built from a list of measured and predicted phases of these elements, in the same method. Most of those were relaxed by a learned potential and then loosely by DFT, which in a few left the potential's cell as it was.", "In our tests the cohesive energies of Th to Cm missed by up to 1 eV per atom.", "The density takes Cm's mass number as 247.", "Our list of phases has no other structure of this formula, so none was compared.", "Nearly all the compounds of Cm from which the hull is built are copies of like elements' compounds, so a missing competing phase is likelier than usual.", "Curium has no stable isotope, so this crystal is radioactive.", "The gap in r²SCAN+rVV10 is typically 20 to 30% too narrow, by our tests.", "With spin–orbit coupling a gap in r²SCAN+rVV10 is usually too narrow, so it needn't be nearer the real one than the gap without.", "r²SCAN+rVV10 can choose the wrong magnetic order, or give one to a crystal that really has none."], "structure": {"origin_choice": 2, "cell": {"a": 4.008, "c": 9.194}, "sites": [["Cm", "2c", 0.25, 0.25, 0.1271], ["O", "2a", 0.75, 0.25, 0], ["I", "2c", 0.25, 0.25, 0.6713]], "relaxed_in": "r²SCAN+rVV10", "before_relaxation": {"source": "a guess, made by putting other elements into another crystal's structure, with its cell estimated from like compounds, by learned potentials and a fit to DFT's volumes", "space_group": "P4/nmm", "origin_choice": 2, "cell": {"a": 3.997, "c": 9.599}, "sites": [["Cm", "2c", 0.25, 0.25, 0.1177], ["O", "2a", 0.75, 0.25, 0], ["I", "2c", 0.25, 0.25, 0.683]]}}, "values": {"formation_energy_eV_per_atom": -2.874, "energy_above_hull_meV_per_atom": 0, "cohesive_energy_eV_per_atom": 5.69, "band_gap_eV": 3.44, "gap_is_direct": false, "least_direct_gap_eV": 3.52, "density_g_per_cm3": 8.77, "volume_Å3_per_atom": 24.61, "magnetic_order": "antiferromagnetic", "kind_of_order_is_decided_in_this_method": true, "net_moment_μB_per_formula_unit": 0.0, "formation_energy_with_spin_orbit_eV_per_atom": -2.841, "band_gap_with_spin_orbit_eV": 3.15, "dimensions_of_bonding": 2, "is_polar": false, "nearest_neighbours_Å": {"Cm–O": 2.32, "Cm–I": 3.39}, "neighbours": {"Cm": "4 O at 2.32 Å and 4 I at 3.39 Å [CmO₄I₄ square antiprism]", "O": "4 Cm at 2.32 Å", "I": "4 Cm at 3.39 Å"}, "shortest_distances_of_other_pairs_Å": {"Cm–Cm": 3.67}, "lowest_mixture_of_other_formulas": [{"formula": "Cm2O3", "space_group": "P-3m1", "share_of_atoms": 0.556, "formation_energy_eV_per_atom": -3.552, "structure_is_by_analogy": true}, {"formula": "CmI3", "space_group": "Cmcm", "share_of_atoms": 0.444, "formation_energy_eV_per_atom": -1.534, "structure_is_by_analogy": true}], "energy_above_that_mixture_meV_per_atom": -219}, "notes_on_the_results": {"notes": ["Through its 4 O and 4 I, Cm shares faces with 4 Cm, edges with 4 Cm, and corners with 4 Cm.", "The strongest bonds, judged by their lengths, form layers, and the shortest contact between those is I–I at 4.24 Å.", "The formation energy is relative to antiferromagnetic distorted double hcp Cm, O₂ molecules and solid I₂.", "The relaxed crystal is itself among the listed phases, one built by analogy with a form of SmOI.", "The band gap is indirect, from R to Γ. The least direct gap lies at Γ."]}, "run_times": {"relaxation_and_ground_state": ["r²SCAN+rVV10 single point, 9 runs (spin-polarised): from 15 s (6 atoms, 75 k-points, light settings) to 73 s (24 atoms, 16 k-points, light settings) on 4 vCPUs (Intel Xeon), summing to 4.6 min.", "r²SCAN+rVV10 relaxation, 2 runs (6 atoms, 64 k-points, spin-polarised): 2.5 min (6 steps) and 2.7 min (9 steps) on 4 vCPUs (Intel Xeon).", "r²SCAN+rVV10 relaxation, 2 runs (6 atoms, 256 k-points, spin-polarised, 2 steps): 25 to 42 s each on 16 vCPUs (Intel Xeon).", "r²SCAN+rVV10 single point with band energies (6 atoms, 256 k-points, bands at 63 k-points, spin-polarised): 31 s on 16 vCPUs (Intel Xeon).", "r²SCAN+rVV10 single point with band energies, 2 runs (6 atoms, spin-polarised): 44 s (75 k-points, bands at 11 k-points) and 84 s (256 k-points, bands at 21 k-points) on 4 vCPUs (Intel Xeon).", "r²SCAN+rVV10+SOC single point with band energies (6 atoms, 75 k-points, bands at 11 k-points): 2.6 min on 4 vCPUs (Intel Xeon).", "r²SCAN+rVV10+SOC single point with band energies (6 atoms, 75 k-points, with a search for the band edges over many further k-points): 87 s on 16 vCPUs (Intel Xeon).", "Together these used 1.8 vCPU-hours."]}}